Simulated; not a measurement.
{"fragment": "CH3CCHC", "formula": "C4H4", "face": "Ni(111)", "about": "Part of a network of reactions for the thermal atomic layer deposition of Ni on itself. The slab was cut from the crystal at rev-vdW-DF2's lattice (a = 3.497 Å), and is 6.1 Å thick, with its lowest 50% of atoms held. It's a magnet in rev-vdW-DF2, with up to 0.7 μB on an atom, and the learned potentials that proposed its structures take no spin. In rev-vdW-DF2's tests of this slab with Cl, CO and an adatom, a finer k-mesh than the energies' moved an energy of adsorption by up to 0.01 eV (0.8%), a wider cell (where the site was the same) by 0.007 eV (0.4%), and more held layers by 0.01 eV (0.6%), where the percentages are of those energies' mean size. r²SCAN+rVV10 makes the clean slab a stronger magnet than rev-vdW-DF2 does (0.81 μB an atom against 0.65), and can stand apart on it: counted from CH₄ and H₂, it puts a C atom 0.48 eV higher, against at most 0.13 on the pure metals without spin.", "method": "Plane-wave PAW DFT. rev-vdW-DF2 made the structures and vibrations, from starts that learned potentials proposed, and r²SCAN+rVV10, optB88-vdW and RPBE are single points on those structures. optB88-vdW is close kin to rev-vdW-DF2, so their agreement shows little, and RPBE has no dispersion, so it binds large fragments too weakly. A star marks what is adsorbed. Each fragment is alone in its cell on a clean face, where a film that grows is crowded and rough. Energies are electronic, with no zero-point energy unless they say so. The slab is Ni64, with its lowest 32 atoms held, in a cell of 0.85 nm² by 22.5 Å, with a dipole correction. Its k-mesh is 2×2 shifted for structures and 3×3 shifted for energies, which are extrapolated from a Gaussian smearing of 0.2 eV. Each energy had a search for lower electronic states. rev-vdW-DF2's also tested for a magnet, and the other methods have spin only where it found one. Free molecules and solids were relaxed in rev-vdW-DF2 too, in cells and meshes of their own, and each method has one cutoff for them and the slab. Atoms count as bonded within 1.22 times the sum of their covalent radii plus 0.1 Å, and hollows of different stacking aren't told apart. Wavenumbers are with the slab held still, so by the reduced mass the stretch of a bond to one of its atoms is too low, by up to about half where that atom is much the lighter.", "search": "The learned potential PET-MAD relaxed 112 starts, which were made by docking it at random sites. It then tried 64 changes to the lowest. Another learned potential relaxed 144 more starts. DFT relaxed 5 of the proposed structures.", "known_errors": ["Against 9 binding energies of H, O and small molecules on Ru, Rh and Ir, derived from measurements, the mean absolute error was 0.33 eV (29% of the mean size) in rev-vdW-DF2, 0.49 (43%) in r²SCAN+rVV10, 0.33 (29%) in optB88-vdW and 0.29 (25%) in RPBE. In rev-vdW-DF2, all of them were too strong. RPBE's error is mostly that of NH₃ and two alkanes, which it binds too weakly or not at all. In rev-vdW-DF2, 7 differences between them of over 0.2 eV (0.61 on average) were 25% off, and 100% had the right sign. So rev-vdW-DF2 missed our pass mark (0.2 eV and 25%, with differences under 50% off and 85% right in sign). Trends between faces are barely tested. No measured case had a halogen, a precursor or a large ligand, or was on Mo or a compound.", "A random 75 early fragments were searched again, about three times as hard and from another seed. In rev-vdW-DF2 that found a state over 0.1 eV lower (3% of a mean formation energy) in 6 of them, by at most 0.8 eV. The larger ones among them had had about 50 to 65 starts on PET-MAD, where later ones have 112."], "first_starts_that_became_something_else_on_PET-MAD": {"CH3C(C)CH*": 1}, "formation_energy_eV": {"reaction": "4 CH4(g) → CH3CCHC* + 6 H2(g)", "rev-vdW-DF2": 4.13, "r²SCAN+rVV10": 4.68, "optB88-vdW": 4.19, "RPBE": 5.63, "range": "1.50 eV, 32% of their mean size (0.55 eV without RPBE)", "signs": "agree"}, "in_rev-vdW-DF2": {"bonded": "C to 3 Ni (×2); C to 1 Ni", "bonds_to_the_slab_Å": {"C1–Ni(s)": [1.82, 1.82, 1.93], "C2–Ni(s)": [2.1], "C4–Ni(s)": [1.92, 2.17, 2.36]}, "own_bonds_Å": {"C1–C2": 1.42, "C2–H3": 1.1, "C2–C4": 1.43, "C4–C5": 1.51, "C5–H6": 1.1, "C5–H7": 1.1, "C5–H8": 1.1}, "bader_charge_e": -0.65, "bader_charges_e": {"C1": -0.44, "C2": -0.06, "H3": 0.05, "C4": -0.27, "C5": 0.01, "H6": 0.01, "H7": 0.01, "H8": 0.04}, "work_function_eV": {"clean": 5.33, "with_it": 4.63}, "d_band_centre_of_the_bonded_atoms_when_clean_eV": -1.46, "moment_of_the_cell_μB": {"clean": 41.45, "with_it": 39.09}, "largest_move_of_a_slab_atom_Å": 0.15, "wavenumbers_cm-1": "85 120 180 235 249 324 402 455 514 597 825 910 959 1036 1141 1214 1310 1336 1395 1402 2875 2937 2974 2977", "poses_and_their_eV_above_it_on_the_structures_mesh": [["C to 3 Ni (×2); C to 1 Ni", 0.0], ["C to 3 Ni; C to 1 Ni; C to 2 Ni", 0.01], ["C to 3 Ni; C to 1 Ni; C to 2 Ni", 0.05], ["C to 3 Ni (×2)", 0.29]], "structure_Å": "C1 0.00 0.00 1.17; C2 0.34 -1.04 2.07; H3 -0.23 -1.21 2.99; C4 1.35 -1.96 1.66; C5 1.73 -3.02 2.67; H6 2.00 -4.00 2.23; H7 0.93 -3.17 3.41; H8 2.64 -2.67 3.20; Ni(s) -0.11 -1.60 0.10; Ni(s) -1.31 0.67 0.11; Ni(s) 1.20 0.71 0.01; Ni(s) 1.20 -3.67 0.04; Ni(s) 2.43 -1.52 0.14"}, "run_times": ["a search for a fragment's poses with the learned potential PET-MAD (72 atoms): 367 s on 16 vCPUs (AMD EPYC).", "relaxations with a learned potential, and not DFT (72 atoms): 30 s on one shared H100.", "rev-vdW-DF2 relaxation of a slab, 6 runs (64 to 72 atoms): 78 to 572 s each on 16 vCPUs (AMD EPYC, Intel Xeon).", "rev-vdW-DF2 single point on a slab, with a search for lower electronic states, 4 runs (64 to 72 atoms): 145 to 181 s each on 16 vCPUs (AMD EPYC, Intel Xeon).", "r²SCAN+rVV10 single point on a slab, with a search for lower electronic states, 2 runs (64 to 72 atoms): 550 to 682 s each on 16 vCPUs (Intel Xeon).", "optB88-vdW single point on a slab, with a search for lower electronic states, 2 runs (64 to 72 atoms): 158 to 192 s each on 16 vCPUs (AMD EPYC).", "RPBE single point on a slab, with a search for lower electronic states, 2 runs (64 to 72 atoms): 146 to 316 s each on 16 vCPUs (AMD EPYC, Intel Xeon).", "rev-vdW-DF2 force constants of an adsorbate by finite differences in the DFT code, 2 runs (72 atoms): 557 to 793 s each on 16 vCPUs (AMD EPYC, Intel Xeon)."]}